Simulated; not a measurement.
{"formula": "Cs3LiBr4", "space_group": "Pnma", "property": "electric field gradients and quadrupole couplings", "method": {"name": "r²SCAN+rVV10", "program": "dft", "known_error": "In our tests on 74 crystals, 83 quadrupole couplings of various elements lay typically 10% from the measured ones, and within 25% four times in five, though small ones can be far off."}, "notes": ["The gradients are for atoms at rest. Vzz is the tensor's principal value of largest size. A coupling is the size of eQVzz/h, for the isotope's tabulated quadrupole moment Q (Stone, IAEA, INDC(NDS)-0833, 2021). A site's number counts its element's sites in the structure's order.", "The remaining notes are on the crystal's structure and ground state.", "The gap of a halide in r²SCAN+rVV10 is typically 25 to 35% too narrow, by our tests."], "caution": "Some of these results are doubtful; see the notes after them.", "values": {"sites": {"Cs1": {"Vzz_1e21_V_per_m2": -6.76, "asymmetry": 0.69, "isotope": "133Cs", "quadrupole_coupling_size_MHz": 0.561, "highest_NQR_line_MHz": 0.114}, "Cs2": {"Vzz_1e21_V_per_m2": 5.76, "asymmetry": 0.77, "isotope": "133Cs", "quadrupole_coupling_size_MHz": 0.477, "highest_NQR_line_MHz": 0.096}, "Li": {"Vzz_1e21_V_per_m2": 0.059, "asymmetry": 0.9, "isotope": "7Li", "quadrupole_coupling_size_MHz": 0.057, "highest_NQR_line_MHz": 0.032}, "Br1": {"Vzz_1e21_V_per_m2": -3.29, "asymmetry": 0.74, "Vzz_axis": "along b", "isotope": "79Br", "quadrupole_coupling_size_MHz": 24.6, "highest_NQR_line_MHz": 13.4}, "Br2": {"Vzz_1e21_V_per_m2": 2.78, "asymmetry": 0.46, "Vzz_axis": "towards a neighbouring Li", "isotope": "79Br", "quadrupole_coupling_size_MHz": 20.7, "highest_NQR_line_MHz": 10.7}, "Br3": {"Vzz_1e21_V_per_m2": 3.64, "asymmetry": 0.55, "Vzz_axis": "at 41° to its shortest bond (to Li)", "isotope": "79Br", "quadrupole_coupling_size_MHz": 27.2, "highest_NQR_line_MHz": 14.3}}}, "structure": {"cell": {"a": 9.944, "b": 11.864, "c": 10.234}, "sites": [["Cs", "4c", 0.1196, 0.25, 0.0864], ["Cs", "8d", 0.0267, 0.543, 0.2993], ["Li", "4c", 0.2163, 0.25, 0.5172], ["Br", "4c", 0.2158, 0.25, 0.7621], ["Br", "4c", 0.4815, 0.25, 0.0808], ["Br", "8d", 0.1813, 0.5633, 0.966]], "relaxed_in": "r²SCAN+rVV10", "starting_structure": "a calculated one from the Alexandria database"}, "ground_state": {"method": "r²SCAN+rVV10", "program": "dft", "energy_above_hull_meV_per_atom": 23, "magnetic_order": "none"}, "notes_on_the_results": {"notes": ["By Löwdin's projections, Br1's p orbital along the axis of Vzz holds 1.82 electrons, and the two across it 1.82 each on average; Br2's p orbital along the axis of Vzz holds 1.85 electrons, and the two across it 1.83 each on average; Br3's p orbital along the axis of Vzz holds 1.84 electrons, and the two across it 1.84 each on average. These counts move charge from anions to cations, so they compare only between sites with like neighbours, and to about 0.03 electron. In our tests an imbalance of under 0.2 electron followed the gradient poorly.", "Where the asymmetry is near 1, Vzz's sign and axis say little."]}, "run_times": {"this_property": ["r²SCAN+rVV10 single point with electric field gradients (32 atoms, 36 k-points): 16 s on 16 vCPUs (Intel Xeon).", "r²SCAN+rVV10 single point (32 atoms, 36 k-points): 41 s on 16 vCPUs (Intel Xeon).", "Together these used 15 vCPU-minutes."]}}